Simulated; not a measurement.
{"formula": "CsK2Ag3Bi2", "space_group": "R-3m", "property": "refractive index and optical absorption", "method": {"name": "r²SCAN with spin–orbit coupling, by independent particles, with the shift that would give HSE06's gap without the coupling, and without excitons, local fields or phonons", "program": "dft", "known_error": "In our tests it missed 15 measured gaps of compounds of Tl, Pb or Bi by 0.4 eV on average, mostly too low, and eight refractive indices were 4% too high."}, "notes": ["Each transition is smeared by 0.1 eV, which limits how well an onset is placed.", "The remaining notes are on the crystal's structure and ground state.", "The gap in r²SCAN+rVV10 is typically 20 to 30% too narrow, by our tests.", "With spin–orbit coupling a gap in r²SCAN+rVV10 is usually too narrow, so it needn't be nearer the real one than the gap without."], "structure": {"cell": {"a": 6.249, "c": 23.286}, "sites": [["Cs", "3a", 0, 0, 0], ["K", "6c", 0, 0, 0.4166], ["Ag", "9d", 0.5, 0, 0.5], ["Bi", "6c", 0, 0, 0.2581]], "relaxed_in": "r²SCAN+rVV10", "starting_structure": "a calculated one from the Open Quantum Materials Database"}, "values": {"refractive_index_at_long_wavelengths": 3.09, "electronic_permittivity": 9.55, "refractive_index_at_589_nm": 4.24, "refractive_index_at_589_nm_by_polarisation": {"across c": 4.13, "along c": 4.47}, "birefringence_at_long_wavelengths": 0.142, "birefringence_at_589_nm": 0.345, "abbe_number": null, "onset_of_direct_absorption_at_1_per_μm_eV": 1.23, "onset_above_band_gap_eV": 0.11, "onset_of_direct_absorption_at_10_per_μm_eV": 1.81, "direct_absorption_at_589_nm_per_μm": 26, "efficiency_of_an_ideal_solar_cell_0.5_μm_thick_by_direct_absorption_percent": 28.9}, "ground_state": {"method": "r²SCAN+rVV10", "program": "dft", "energy_above_hull_meV_per_atom": 0, "magnetic_order": "none"}, "notes_on_the_results": {"notes": ["Every transition is moved up by 0.25 eV, which without the coupling would make the least direct gap 1.48 eV, as in HSE06. The coupling narrows r²SCAN's least direct gap by 0.33 eV, to 0.91 eV, which the shift makes 1.15 eV. It narrows r²SCAN's band gap by 0.30 eV, and the same change turns the 1.42 eV in HSE06 into 1.12 eV.", "Some polarisation reaches 1 per μm at 1.19 eV, and at 1.61 eV all of them do, a spread of 0.42 eV. By axis, it is first reached at 1.19 eV across c and 1.61 eV along c.", "Up to 8 eV, the mean ε₂, smoothed by 0.1 eV, has a peak of 16 at 2.9 eV.", "Light of 589 nm lies above the direct gap, so the index there is the real part of a complex one, which we haven't tested and which can change fast with the wavelength. The mean index doesn't rise from 656 nm to 486, where it is 4.14 and 3.78, so it has no Abbe number.", "Sunlight (AM1.5G) offers 43.8 mA/cm² above the band gap of 1.12 eV, of which a film 500 nm thick on a mirror, with no reflection at its front, absorbs 38.1. With only the radiative loss of a perfect absorber with that gap, a film's efficiency would be 28.9%.", "Without the coupling, by the same functional and shift, absorption would reach 1 per μm at 1.51 eV, which is 0.09 eV above its band gap of 1.42 eV; the spread between polarisations would be 0.28 eV; at 589 nm the absorption would be 21 per μm and the index 4.29; a film's efficiency would be 29.1%."]}, "run_times": {"this_property": ["r²SCAN single point, 2 runs (8 atoms): 7 s (49 k-points) and 15 s (196 k-points) on 4 vCPUs (Intel Xeon).", "r²SCAN single point with band energies, 3 runs (8 atoms, 49 k-points): from 13 s (bands at 17 k-points) to 23 s (bands at 30 k-points) on 4 vCPUs (Intel Xeon), summing to 54 s.", "HSE06 single point with band energies (8 atoms, 108 k-points, bands at 5 k-points): 70 s on 16 vCPUs (Intel Xeon).", "r²SCAN+SOC single point with band energies (8 atoms, 49 k-points, with a search for the band edges over many further k-points): 19 s on 16 vCPUs (Intel Xeon).", "r²SCAN+SOC single point with independent-particle optics (8 atoms, 196 k-points, 5,292-point k-mesh for the optics, 206 bands): 15 min on 16 vCPUs (Intel Xeon).", "r²SCAN single point with independent-particle optics (8 atoms, 196 k-points, 5,292-point k-mesh for the optics, 103 bands): 94 s on 16 vCPUs (Intel Xeon).", "r²SCAN single point with independent-particle optics (8 atoms, 108 k-points, 103 bands, k·p interpolation between the k-points): 66 s on 4 vCPUs (Intel Xeon).", "Together these used 4.9 vCPU-hours."]}}